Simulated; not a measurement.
{"formula": "C13H14Cl2N2Pb", "space_group": "P2_1/m", "property": "effective masses", "method": {"name": "r²SCAN+rVV10 without spin–orbit coupling or phonons, as the bare bands' conductivity masses, averaged over each edge's carriers at 300 K", "program": "The DFT code and BoltzTraP2 26.3.1", "known_error": "We have no test on bands as narrow as its holes', whose masses depend strongly on the functional, and whose real carriers often hop as small polarons, while in our tests the electrons' masses of 12 semiconductors were 8% off HSE06's."}, "notes": ["The layers lie in the ab plane.", "A carrier's mass is the harmonic mean over directions.", "The distance to the next band is the least at one k-point, among the states within 0.1 eV of the edge.", "Spin–orbit coupling on its heavy atoms can change the masses markedly.", "Coordinates of k are in the reciprocal axes of the conventional cell.", "The remaining notes are on the crystal's structure and ground state.", "Without spin–orbit coupling, the gap in r²SCAN+rVV10 of a halide of Tl or Pb is typically about 10% too narrow."], "caution": "The crystal's structure or ground state is in some doubt; see the notes after the results.", "values": {"electron_mass_mₑ": 2.1, "electron_masses_by_direction_mₑ": {"along b": 1.4, "at 13° from the normal to the ab plane": 2.8, "at 13° from a": 3.0}, "electron_mass_within_layers_mₑ": 1.9, "electron_density_of_states_mass_mₑ": 2.0, "effective_density_of_conduction_states_at_300_K_per_cm3": 7.3e+19, "conduction_bottom_at": "Γ", "distance_to_the_next_conduction_band_eV": 0.02, "hole_mass_mₑ": 5.0, "hole_masses_by_direction_mₑ": {"at 4° from a": 2.4, "along b": 9.1, "at 4° from the normal to the ab plane": 15}, "hole_mass_within_layers_mₑ": 3.8, "hole_density_of_states_mass_mₑ": 8.7, "effective_density_of_valence_states_at_300_K_per_cm3": 6.4e+20, "valence_top_at": "near k = (0.25, 0.08, −0.23)", "distance_to_the_next_valence_band_eV": 0.0}, "structure": {"cell": {"a": 4.168, "b": 15.192, "c": 11.113, "beta": 101.97}, "sites": [["N", "4f", 0.1415, 0.0779, 0.2365], ["H", "2e", 0.0789, 0.25, 0.8318], ["H", "2e", 0.9031, 0.25, 0.672], ["H", "4f", 0.0919, 0.5747, 0.9456], ["H", "4f", 0.1002, 0.5753, 0.4515], ["H", "4f", 0.3861, 0.1702, 0.6299], ["H", "4f", 0.3612, 0.0706, 0.9309], ["H", "4f", 0.3535, 0.0701, 0.4209], ["H", "4f", 0.5637, 0.1695, 0.7892], ["Pb", "2e", 0.2553, 0.25, 0.2272], ["C", "2e", 0.1342, 0.25, 0.7396], ["C", "4f", 0.0521, 0.5387, 0.8595], ["C", "4f", 0.0533, 0.544, 0.3617], ["C", "4f", 0.158, 0.0838, 0.7371], ["C", "4f", 0.2033, 0.0415, 0.8507], ["C", "4f", 0.1953, 0.0362, 0.3448], ["C", "4f", 0.3316, 0.1678, 0.7221], ["Cl", "2e", 0.6672, 0.25, 0.0407], ["Cl", "2e", 0.8634, 0.25, 0.4124]], "relaxed_in": "r²SCAN+rVV10", "starting_structure": "a measured one from the Crystallography Open Database"}, "ground_state": {"method": "r²SCAN+rVV10", "program": "dft", "energy_above_hull_meV_per_atom": 153, "magnetic_order": "none"}, "notes_on_the_results": {"notes": ["The remaining notes are on the crystal's structure and ground state.", "The crystal's relaxation moved far from the starting structure.", "Its volume ends 6% smaller than in the measured structure from which it began. The calculation leaves out thermal and zero-point expansion."]}, "run_times": {"this_property": ["r²SCAN+rVV10 single point with band energies, 7 runs (64 atoms, 16 k-points): from 13 s (bands at 1 k-point) to 70 s (bands at 320 k-points) on 16 vCPUs (AMD EPYC), summing to 4.5 min.", "BoltzTraP2, band interpolation and Boltzmann transport (64 atoms, 6 bands, 486 irreducible k-points): 10 s on 4 vCPUs (AMD EPYC).", "Together these used 73 vCPU-minutes."]}}